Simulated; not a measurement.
{"formula": "PtCu2Au6", "space_group": "C2/m", "property": "relaxed structure and formation energy", "method": {"name": "r²SCAN", "program": "dft", "known_error": "On alloys and other crystals with few anions or none in our tests, it missed measured formation enthalpies by 0.05 eV per atom and volumes by 1.5% on average. Its competing phases and elements may have used any of our builds. Put on one zero, their energies agreed within 0.13 meV per atom in nine of ten, but about one magnetic run in fifty ended in another state."}, "notes": ["A learned potential took the relaxation's first steps, and DFT finished it. No distortion of lower symmetry was looked for, except any that an order of spins or orbitals brings, so the crystal may be unstable against one.", "The values with spin–orbit coupling rest on a further run, with no atom moved. All the others leave it out.", "The hull is built from a list of measured and predicted phases of these elements, in the same method. Most of those were relaxed by a learned potential and then loosely by DFT, which in a few left the potential's cell as it was.", "In our tests the cohesive energies of 22 transition metals missed by 0.4 eV per atom on average, and a compound carries its elements' errors in proportion.", "The states at the Fermi level are averaged over about 0.1 eV.", "A label such as Au1 counts that element's sites, in the structure's order.", "The formation energy is relative to fcc Pt, fcc Cu and fcc Au.", "Our list of phases has no other structure of this formula, so none was compared."], "values": {"formation_energy_eV_per_atom": -0.011, "energy_above_hull_meV_per_atom": 48, "cohesive_energy_eV_per_atom": 3.79, "band_gap_eV": 0.0, "states_at_fermi_level_per_eV_per_atom": 0.31, "unenhanced_sommerfeld_coefficient_mJ_per_K2_per_mol_of_atoms": 0.73, "density_g_per_cm3": 17.39, "volume_Å3_per_atom": 15.96, "magnetic_order": "none", "formation_energy_with_spin_orbit_eV_per_atom": -0.018, "band_gap_with_spin_orbit_eV": 0.0, "states_at_fermi_level_with_spin_orbit_per_eV_per_atom": 0.33, "dimensions_of_bonding": 3, "is_polar": false, "nearest_neighbours_Å": {"Cu–Cu": 2.66, "Cu–Au": 2.67, "Pt–Au": 2.85}, "neighbours": {"Pt": "12 Au at 2.85 to 2.91 Å [cuboctahedron]", "Cu": "3 Cu (1 at 2.66 and 2 at 2.98 Å) and 9 Au at 2.67 to 2.88 Å [cuboctahedron]", "Au1": "5 Cu (2 at 2.67, 1 at 2.71 and 2 at 2.88 Å), 6 Au at 2.73 to 2.87 Å and 1 Pt at 2.88 Å [cuboctahedron]", "Au2": "3 Cu (2 at 2.70 and 1 at 2.76 Å), 7 Au at 2.83 to 2.96 Å and 2 Pt at 2.91 Å [cuboctahedron]", "Au3": "1 Cu at 2.75 Å, 3 Pt (1 at 2.85 and 2 at 2.87 Å) and 8 Au (4 at 2.87, 3 at 2.88 and 1 at 2.96 Å) [cuboctahedron]"}, "shortest_distances_of_other_pairs_Å": {"Pt–Cu": 3.88}, "lowest_mixture_of_other_formulas": [{"formula": "PtCu2Au2", "space_group": "I4/mmm", "share_of_atoms": 0.556, "formation_energy_eV_per_atom": -0.108, "structure_is_from": "our own calculations"}, {"formula": "Au", "share_of_atoms": 0.444}], "energy_above_that_mixture_meV_per_atom": 48}, "structure": {"cell": {"a": 9.039, "b": 4.04, "c": 8.463, "beta": 111.63}, "sites": [["Pt", "2a", 0, 0, 0], ["Cu", "4i", 0.3416, 0, 0.4436], ["Au", "4i", 0.0207, 0, 0.3481], ["Au", "4i", 0.3185, 0, 0.7599], ["Au", "4i", 0.3385, 0, 0.1171]], "relaxed_in": "r²SCAN", "before_relaxation": {"source": "a calculated one from the Alexandria database", "space_group": "C2/m", "cell": {"a": 9.146, "b": 4.076, "c": 8.601, "beta": 111.84}, "sites": [["Pt", "2a", 0, 0, 0], ["Cu", "4i", 0.3414, 0, 0.4438], ["Au", "4i", 0.0198, 0, 0.3477], ["Au", "4i", 0.3196, 0, 0.761], ["Au", "4i", 0.3385, 0, 0.1166]]}}, "notes_on_the_results": {"notes": ["No lower state came from starting with parallel or opposed spins."]}, "run_times": {"relaxation_and_ground_state": ["The learned potential PET-MAD, first guess at the structure, which DFT may not use (9 atoms): 10 s on 4 vCPUs (Intel Xeon).", "r²SCAN single point, 5 runs (9 atoms): from 10 s (320 k-points, light settings) to 22 s (72 k-points, spin-polarised) on 4 vCPUs, summing to 72 s.", "r²SCAN single point, 8 runs: from 9 s (9 atoms, 240 k-points, spin-polarised, light settings) to 21 s (18 atoms, 150 k-points, spin-polarised, light settings) on 16 vCPUs (AMD EPYC), summing to 1.9 min.", "r²SCAN relaxation, 2 runs (9 atoms): 14 s (240 k-points, 7 steps) and 19 s (675 k-points, 6 steps) on 16 vCPUs (AMD EPYC).", "r²SCAN single point with band energies (9 atoms, 320 k-points, bands at 432 k-points): 16 s on 16 vCPUs (AMD EPYC).", "r²SCAN single point with density of states (9 atoms, 144 k-points, 1,152-point k-mesh for the density of states): 13 s on 16 vCPUs (AMD EPYC).", "r²SCAN+SOC single point with density of states (9 atoms, 144 k-points, 1,152-point k-mesh for the density of states): 32 s on 16 vCPUs (AMD EPYC).", "Together these used 61 vCPU-minutes."]}}